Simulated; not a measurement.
{"material": "amorphous Fe₈₁B₁₁Co₈", "nominal_atomic_percent": {"B": 11.0, "Co": 8.0, "Fe": 81.0}, "how_its_cells_were_made": "The learned potential PET-OMat-S 1.0 cooled 4 melts of about 100 atoms (starting temperature 2700 to 2800 K) at 73 to 230 K/ps, with its pressure corrected to DFT's, to 45% of their starting temperature, and then to 300 K in a few ps. VASP, in r²SCAN at one k-point, with collinear spin from a ferromagnetic start, then relaxed each glass's atoms and volume at 0 K. So fast a quench leaves more disorder than a real glass has, and the composition may really crystallise or unmix.", "cell": "Number 2 of 4. One cell's values scatter about the glass's.", "atoms_in_the_cell": {"B": 10, "Co": 8, "Fe": 79}, "structure": {"method": "A learned potential's quench, relaxed in r²SCAN by VASP.", "cubic_cell_side_angstrom": 10.306, "positions_angstrom": {"B": [[8.54, 9.94, 0.91], [7.04, 9.08, 7.4], [8.35, 2.74, 2.06], [3.78, 7.99, 3.41], [4.75, 6.42, 8.61], [2.27, 1.15, 10.1], [1.03, 4.79, 4.12], [4.15, 0.5, 7.53], [1.92, 1.17, 5.23], [0.45, 7.68, 8.48]], "Co": [[0.25, 8.07, 4.66], [10.12, 1.45, 6.13], [10.18, 6.73, 6.83], [1.76, 2.77, 6.59], [5.98, 4.95, 7.33], [3.59, 7.84, 9.93], [8.64, 1.96, 4.11], [5.38, 6.52, 0.69]], "Fe": [[7.74, 3.12, 6.22], [5.03, 4.16, 1.57], [4.0, 1.29, 1.26], [2.29, 6.54, 8.3], [3.67, 4.12, 7.46], [4.71, 5.6, 3.61], [9.68, 3.21, 10.3], [3.93, 9.04, 1.6], [3.99, 6.11, 6.35], [0.97, 1.76, 8.55], [7.19, 3.88, 3.62], [9.24, 5.84, 4.43], [1.88, 8.52, 2.98], [1.84, 8.01, 6.52], [1.11, 2.6, 3.95], [3.87, 1.78, 5.66], [6.2, 7.27, 7.07], [5.26, 4.36, 9.44], [2.14, 0.22, 7.0], [6.34, 1.54, 4.76], [1.42, 5.18, 6.33], [2.48, 4.31, 2.54], [5.4, 3.93, 5.38], [7.7, 0.51, 6.53], [6.38, 1.95, 2.22], [3.32, 5.49, 10.15], [8.82, 1.6, 8.31], [6.76, 9.01, 4.83], [0.63, 6.41, 2.73], [9.87, 4.05, 2.59], [4.74, 7.86, 5.1], [1.07, 4.97, 0.71], [6.05, 10.09, 0.79], [7.55, 8.06, 0.9], [9.83, 3.68, 7.63], [4.44, 2.75, 3.44], [7.08, 5.91, 2.34], [5.69, 2.36, 7.3], [4.96, 10.24, 3.49], [3.99, 8.51, 7.6], [3.22, 6.59, 1.96], [3.88, 10.16, 9.58], [5.98, 0.34, 8.46], [0.71, 0.11, 4.0], [9.98, 9.59, 7.44], [5.83, 7.94, 2.76], [1.76, 9.96, 1.11], [8.21, 5.5, 6.95], [8.44, 7.87, 5.91], [2.97, 9.5, 4.9], [3.48, 2.03, 8.56], [1.7, 9.23, 8.96], [7.6, 3.63, 8.76], [5.95, 8.3, 9.27], [5.65, 2.18, 10.09], [10.21, 0.53, 10.2], [7.48, 10.08, 2.71], [6.72, 6.21, 4.9], [5.27, 10.06, 6.15], [3.03, 4.13, 4.93], [9.75, 8.46, 10.12], [9.19, 6.23, 1.07], [9.84, 3.74, 5.23], [1.58, 4.14, 8.78], [9.95, 8.92, 2.14], [1.4, 7.39, 0.51], [2.4, 6.51, 4.39], [3.11, 3.22, 0.21], [8.31, 7.75, 3.37], [8.94, 9.95, 4.65], [2.68, 0.95, 3.12], [9.96, 5.72, 9.04], [9.6, 1.12, 2.17], [1.26, 2.27, 1.34], [8.42, 7.66, 8.35], [7.87, 1.55, 0.32], [7.39, 4.07, 0.85], [8.01, 9.83, 9.2], [7.1, 6.02, 9.39]]}}, "density": {"method": "The volume that VASP's r²SCAN gave after the learned potential's quench.", "known_error": "Against 31 measured amorphous metals it was 3% high on average, and its root-mean-square error in a change was 9%.", "g_per_cm3": 7.57}}